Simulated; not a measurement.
{"formula": "Ba2RhPd4Sb3", "space_group": "P-4m2", "property": "Mössbauer parameters", "of": {"nucleus": "121Sb"}, "method": {"name": "r²SCAN", "program": "dft", "known_error": "In our tests its isomer shifts missed 16 measured ones by 0.5 mm/s on average, and its quadrupole couplings missed 83 measured ones of various elements, three of them Sb's, by 10% in the median."}, "notes": ["The parameters are for atoms at rest. Velocities are for the γ ray of 37.13 keV. The coupling is eQVzz, for the ground level's tabulated quadrupole moment Q of −543 mb (Stone, IAEA, INDC(NDS)-0833, 2021). A site's number counts its element's sites in the structure's order.", "The hyperfine field rests on the calculated magnetic order, leaves out its orbital and dipolar parts, and isn't given as a value. At Sb in Pd₂MnSb it was 15% too large (Phys. Rev. C 13, OSTI 7362589).", "The isomer shift is against InSb, from the density at the nucleus by a straight line that is fitted to the measured shifts of 16 sites. In our tests that line put InSb itself at +0.47 mm/s, and not at zero. How well it ranks similar crystals hasn't been tested.", "Spin–orbit coupling is left out, which can move the gradients at and beside Sb. In our tests it moved some heavy elements' by next to nothing, and Bi's in Bi₂Se₃ by over half.", "The gradients are those of the magnetic state, whose order, uneven filling of the orbitals or slight distortion can give a site a gradient or an asymmetry that the structure's symmetry forbids.", "The remaining notes are on the crystal's structure and ground state.", "The magnetic orders were compared without spin–orbit coupling, which is strong on Rh, and can change which is lowest.", "r²SCAN can give a metal moments that are too large, or that the real one lacks, and can choose the wrong order."], "caution": "The crystal's structure or ground state is in some doubt; see the notes after the results.", "structure": {"cell": {"a": 4.666, "c": 10.76}, "sites": [["Ba", "2g", 0, 0.5, 0.2443], ["Rh", "1a", 0, 0, 0], ["Pd", "1c", 0.5, 0.5, 0.5], ["Pd", "1d", 0, 0, 0.5], ["Pd", "2g", 0, 0.5, 0.8787], ["Sb", "1b", 0.5, 0.5, 0], ["Sb", "2g", 0, 0.5, 0.6258]], "relaxed_in": "r²SCAN", "starting_structure": "a calculated one from the Alexandria database"}, "values": {"sites": {"Sb1": {"isomer_shift_mm_per_s": 0.67, "quadrupole_coupling_mm_per_s": 4.41, "Vzz_1e21_V_per_m2": -10.1, "asymmetry": 0, "Vzz_axis": "along c", "contact_hyperfine_field_T": null}, "Sb2": {"isomer_shift_mm_per_s": 1.0, "quadrupole_coupling_mm_per_s": -1.67, "Vzz_1e21_V_per_m2": 3.82, "asymmetry": 0.23, "Vzz_axis": "along c (towards a neighbouring Pd)", "contact_hyperfine_field_T": null}}, "mean_isomer_shift_mm_per_s": 0.89}, "ground_state": {"method": "r²SCAN", "program": "dft", "energy_above_hull_meV_per_atom": 119, "magnetic_order": "ferromagnetic", "kind_of_order_is_decided_in_this_method": false}, "notes_on_the_results": {"notes": ["At Sb1 the calculation gives a contact hyperfine field of +6.0 T, counted as positive along the crystal's net spin moment.", "At Sb2 the calculation gives a contact hyperfine field of +2.1 T, counted as positive along the crystal's net spin moment.", "By Löwdin's projections, Sb1's valence shell holds 1.54 s and 3.49 p electrons, of which the p orbital along the axis of Vzz holds 1.19 electrons, and the two across it 1.15 each on average; Sb2's valence shell holds 1.54 s and 3.50 p electrons, of which the p orbital along the axis of Vzz holds 1.14 electrons, and the two across it 1.18 each on average. These counts move charge from anions to cations, so they compare only between sites with like neighbours, and to about 0.03 electron. In our tests an imbalance of under 0.2 electron followed the gradient poorly. In a few test crystals an s electron was worth about −19 mm/s of shift, and a p electron +1.", "The remaining notes are on the crystal's structure and ground state.", "The magnetic order is undecided, since the lowest states are too close to rank with confidence."]}, "run_times": {"this_property": ["r²SCAN single point with electric field gradients, 2 runs (10 atoms, spin-polarised): 60 s (784 k-points) and 81 s (1,620 k-points) on 16 vCPUs (AMD EPYC).", "r²SCAN single point (10 atoms, 512 k-points, spin-polarised): 34 s on 16 vCPUs (AMD EPYC).", "Together these used 47 vCPU-minutes."]}}